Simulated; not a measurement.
{"formula": "GaTe0.75Se0.25", "space_group": "P6_3/mmc", "property": "random alloy", "of": {"alloy": "GaTe1-xSex", "x": 0.25}, "method": {"name": "r²SCAN+rVV10 on a special quasirandom cell of 88 atoms, at 0 K and without the entropy of mixing; the gap is HSE06's without spin–orbit coupling, self-consistent on one k-point, plus what a dense mesh adds in the end members, and with degenerate band edges averaged", "program": "The DFT code, and icet 4.0 for the arrangement", "known_error": "In our tests on 150 semiconductors to which it gave 1 to 4 eV, HSE06 missed the measured gap by 0.3 eV on average, and was up to about 1 eV too narrow in ionic ones; in 15 alloys, mostly of tetrahedral semiconductors, its bowing was 0.2 eV off on average."}, "notes": ["The distances are means over each shared site's 3 nearest atoms.", "The formation energy is relative to α-Ga, trigonal Te and trigonal Se."], "values": {"band_gap_eV": 1.15, "band_gap_with_spin_orbit_eV": 1.07, "gap_type": "indirect", "valence_top_at": "Γ", "conduction_bottom_at": "M", "least_direct_gap_eV": 1.5, "bowing_at_this_x_eV": 0.04, "end_members_gaps_in_this_structure_eV": {"GaTe": 0.89, "GaSe": 1.88}, "mixing_energy_meV_per_atom": 10.0, "interaction_parameter_eV_per_shared_site": 0.107, "formation_energy_eV_per_atom": -0.468, "density_g_per_cm3": 5.28, "volume_Å3_per_atom": 29.1, "volume_above_vegards_law_percent": 0.7, "mean_nearest_neighbour_distances_Å": {"Ga–Te": 2.66, "Ga–Se": 2.49}}, "structure": {"cell": {"a": 3.988, "c": 16.899}, "sites": [["Ga", "4f", "1/3", "2/3", 0.1782], [{"Te": 0.75, "Se": 0.25}, "4f", "1/3", "2/3", 0.6051]], "relaxed_in": "r²SCAN+rVV10", "starting_structure": "one between the relaxed GaTe and GaSe, both begun in the structure of GaTe, which is a calculated one from the Materials Project"}, "ground_state": {"method": "r²SCAN+rVV10", "program": "dft", "energy_above_hull_meV_per_atom": 13}, "notes_on_the_results": {"notes": ["The gap with spin–orbit coupling is HSE06's, less the 0.08 eV that the coupling takes from r²SCAN+rVV10's gap in this cell.", "The bowing is of the gap from Γ to M, which is 0.89 eV in GaTe and 1.96 in GaSe.", "The structure is the supercell's average, in GaTe's symmetry, and the atoms lie up to 0.20 Å from its sites. A learned potential took the relaxation's first steps, and DFT finished it."]}, "run_times": {"this_property": ["r²SCAN+rVV10 single point, 2 runs (8 atoms, 72 k-points): 8 s and 11 s (spin-polarised) on 4 vCPUs (AMD EPYC).", "r²SCAN+rVV10 relaxation (8 atoms, 98 k-points, 7 steps): 13 s on 4 vCPUs (AMD EPYC).", "r²SCAN+rVV10 relaxation (8 atoms, 243 k-points, 5 steps): 6 s on 16 vCPUs (AMD EPYC).", "r²SCAN+rVV10 single point with band energies (8 atoms, 128 k-points, bands at 79 k-points): 7 s on 16 vCPUs (AMD EPYC).", "r²SCAN+rVV10 single point with band energies, 2 runs (8 atoms, 128 k-points): 10 s (bands at 10 k-points) and 12 s (bands at 18 k-points) on 4 vCPUs (AMD EPYC).", "r²SCAN+rVV10+SOC single point with band energies (8 atoms, 72 k-points, bands at 9 k-points): 7 s on 16 vCPUs (AMD EPYC).", "The learned potential PET-MAD, first guess at the structure, which DFT may not use (8 atoms): 16 s on 4 vCPUs (AMD EPYC).", "r²SCAN+rVV10 single point, 3 runs (8 atoms): from 10 s (72 k-points, spin-polarised) to 13 s (88 k-points) on 4 vCPUs (AMD EPYC), summing to 34 s.", "r²SCAN+rVV10 relaxation (8 atoms, 72 k-points, 7 steps): 13 s on 4 vCPUs (AMD EPYC).", "r²SCAN+rVV10 relaxation, 2 runs: 7 s (8 atoms, 300 k-points, 5 steps) and 2.8 min (88 atoms, 2×2×2 k-mesh, 6 steps) on 16 vCPUs (AMD EPYC).", "r²SCAN+rVV10 single point with band energies, 4 runs (8 atoms): from 5 s (72 k-points, bands at 8 k-points) to 12 s (72 k-points, bands at 56 k-points) on 4 vCPUs (AMD EPYC), summing to 29 s.", "r²SCAN+rVV10 single point with band energies (88 atoms, 1 k-point, bands at 4 k-points): 30 s on 16 vCPUs (AMD EPYC).", "The learned potential PET-MAD, relaxations of the shaken end members, with the choice of their supercell (88 atoms): 45 s on 4 vCPUs (AMD EPYC).", "HSE06 single point with band energies, 4 runs (8 atoms, bands at 3 k-points): from 19 s (98 k-points) to 29 s (11 k-points) on 16 vCPUs (AMD EPYC), summing to 98 s.", "icet and the learned potential PET-MAD, search for a special quasirandom structure, and its relaxation to start DFT from (88 atoms): 61 s on 4 vCPUs (AMD EPYC).", "r²SCAN+rVV10+SOC single point with band energies, 2 runs (8 atoms, 11 k-points, bands at 3 k-points): 12 to 14 s each on 4 vCPUs (AMD EPYC).", "r²SCAN+rVV10+SOC single point with band energies (88 atoms, 1 k-point, bands at 2 k-points): 2.4 min on 16 vCPUs (AMD EPYC).", "HSE06 single point with unfolded bands (88 atoms, 1 k-point, bands at 2 k-points): 22 min on 32 vCPUs (AMD EPYC).", "Together these used 14 vCPU-hours.", "Of these, the runs added for a random alloy's supercell (methods run: r²SCAN+rVV10, a learned potential, HSE06, r²SCAN+rVV10+SOC) used 14 vCPU-hours.", "A calculation may also rest on runs that weren't added for it.", "Its runs, timed or not, include those on its pure end members."]}}